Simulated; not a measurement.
{"subject": "A step of wet etching: the Ge–Si bond of GeH₂(SiH₃)–SiH₃, attacked in water by H₂O₂ with HF, as an oxidant, with 3 further water molecules", "context": "The cluster is a free molecule that stands for one site of SiGe, with no lattice to hold it. The etchant is met in mixtures of HF and H₂O₂. Clusters and etchants are crossed systematically, so this needn't be a workable etch, and one step's rate isn't a film's etch rate.", "cluster_smiles": "[SiH3][GeH2:1][SiH3:2]", "etchant_smiles": "[OH:3][OH:4].F", "numbered_atoms": "1 is the centre, 2 leaves it, and 3 or an atom like it attacks, and parts from 4. Protons on N, O, S and halogens are free to move, so the names are of the starting forms.", "total_charge": 0, "method": {"search": "A learned potential (OrbMol-v2), with a correction for the solvent that we fitted to DFT, searched at random for the complexes, intermediates and saddles, with protons passing directly or by way of the other molecules. It kept only paths on which the named etchant breaks the named bond, though a water may bind the centre too, and which leave the cluster's other bonds whole. So an attack by another of the molecules, on another bond or on a capping group may be faster. Most of that search ran on a quicker network that we taught to copy the potential, which then refined the lowest. All structures are closed shells, so no path by way of radicals, or of the solid's own electrons and holes, was searched.", "structures_and_vibrations": "B3LYP-D4 in PySCF, in a C-PCM continuum of water with SMD's radii (but at least 2 Å for metals), then converged the lowest candidates, followed each saddle downhill to both its ends by relaxations in short steps, and gave the vibrations, by differences of its forces. Its basis is def2-SVP on H to F, and def2-TZVP on heavier atoms without the main groups' f functions, with diffuse functions on N, chalcogens and halogens. Every structure, vibration and energy here is from DFT or beyond. ", "energies": "Final energies are single points by PySCF, in the def2-TZVPD basis with density fitting, in SMD's continuum of water at 25 °C, with SMD18's radii for Br and I and at least 2 Å for each metal. Elements past Kr have def2's scalar-relativistic core potentials, and there is no other relativity, no spin–orbit coupling and no counterpoise correction. The second continuum is C-PCM, with 1.2 times the van der Waals radii (1.32 Å for H, and at least 2.4 Å for metals) and no surface tensions. The values in a vacuum are on the same structures. There most ions with two or more negative charges don't bind their last electrons, which only the basis holds in. CCSD(T) is a composite estimate of its basis limit in a vacuum, with ωB97M-V's solvation energy added: Hartree–Fock in quadruple zeta, MP2's correlation extrapolated from triple and quadruple zeta (both by PySCF), and Psi4's DLPNO-CCSD(T) less its local MP2 in triple zeta, with its normal cut-offs, but for a tight one on pairs and looser ones on triples. The bases are jun-cc-pV(n+d)Z for H, B to F and Al to Cl, cc-pwCVnZ for the d block, and aug-cc-pwCVnZ less its highest diffuse shell for the heavier p block, with core potentials from Cu on. The d block's outer cores and the heavier p block's d shells are correlated, and other cores are frozen. On 14 small reactions of ours, the local approximation was 0.014 eV (0.6% of their mean size) from canonical CCSD(T) on average, and at most 0.04 eV (3%), and bound every complex a little too weakly.", "charges_and_bond_orders": "Charges, Wiberg's bond orders (both in intrinsic atomic orbitals) and frontier levels are ωB97M-V's in SMD. Atoms are numbered by their lines in that point's own structure, and angles are in degrees.", "free_energies": "A free energy adds to each method's energy the zero-point and thermal terms of a rigid rotor and harmonic oscillator, with Grimme's free-rotor entropy for soft modes, at 1 mol/L. Each state is the lowest arrangement that was found for it, with no symmetry number or entropy of conformers, so values are for one bond. Changes of conformer and of hydrogen bonds, the moves of protons away from an intermediate's centre or within the reactants' and products' complexes, and a metal's uptake of water are all taken to be fast.", "barriers_and_rates": "The barrier is the largest rise in free energy along the path, from the separate reactants, their complex, or any intermediate that is reached before that rise's top. B3LYP-D4, with estimated thermal terms, judges which minima off the path are so reached. But where such a minimum seemed deep enough to raise the barrier, and its way in lay within about 30 kJ/mol of that top, ωB97M-V at 25 °C settles it for all methods. Every method's barrier is along the path that is lowest by ωB97M-V, which needn't be its own lowest. Rates are Eyring's, with no tunnelling or recrossing. The continuum is that of pure water at 25 °C at every temperature, which is a rough stand-in for a hot or concentrated bath, and its own entropy is counted in the energy. Bringing molecules together costs a gas's entropy here, so a barrier from the separate reactants probably grows too fast with temperature, by roughly 15 kJ/mol in 100 K, and these rates give no reliable activation energy."}, "known_errors": "These calculations missed their check against measurements, in every method. On 31 measured rates of molecules in water, ωB97M-V's barriers are 13 kJ/mol (17%) off on average, which is over a hundredfold in rate. It orders 49 of 53 clearly different pairs of molecules' rates rightly, but its differences are about as far off as the measured ones are large. Against 19 etch rates of Si, Ge and their compounds, each taken as one site's barrier, it's 27 kJ/mol (30%) off, and orders only 16 of 21 clear pairs rightly, so it doesn't predict selectivities. Its 22 activation energies are 30 kJ/mol (51%) too low on average. No molecule tested an oxidation, fluoride's attack on Si, or any bond of Si or Ge but Si–O, and nothing tested HfO₂, ZrO₂, a low-k film or any III–V compound but AlN. For bonds of Ge, ωB97M-V rightly makes SiGe slower than Si in TMAH, but with a barrier 40 kJ/mol (46%) too high. That of Ge in H₂O₂ is 57 (83%) too high, which wrongly makes it slower than Si there, though it really etches far faster. In our oxidations by peroxides, ωB97M-V is on average 14 kJ/mol (about 12% of the barrier) above CCSD(T) at 100 highest saddles whose O–O is over 1.7 Å, by up to 49, but on average level with it at 292 shorter ones. So a barrier with a long O–O is probably too high, and its choice between two mechanisms with unlike O–O lengths is unreliable. The products' complex is the lowest oxidised form that was found, which may lie further steps beyond the last saddle. In our own tests, three new searches in place of the one, with an earlier and less thorough way of following them up, moved 102 barriers by 4 kJ/mol (6%) on average, 13 of them by over 10, and by at most 26. Converging and vibrating the structures again in a triple-zeta basis on every atom moved 21 smaller cases' barriers by 1.2 kJ/mol (1.4%) on average, and by at most 4. The forces leave out the grid's response. Adding it, on a finer grid, moved 34 structures' free energies by 0.3 kJ/mol on average (0.4% of a typical barrier), and by at most 3.", "separate_reactants": {"about": "The zero of every level is the cluster alone at 1 mol/L, and the etchant together with its waters at 1 mol/L, each in the continuum. That leaves out the coming together of HF and H₂O₂ from a dilute bath, whose free energy is +10 kJ/mol by ωB97M-V at 1 mol/L, from three waters round each.", "cluster": {"centre": "Ge2", "centre's_charge": 0.05, "centre's_neighbours": [{"atoms": "Ge2–Si3", "group": "SiH₃, which leaves", "length_ang": 2.391, "bond_order": 1.0, "charge": 0.44}, {"atoms": "Ge2–Si1", "group": "SiH₃", "length_ang": 2.391, "bond_order": 1.0, "charge": 0.44, "angle_from_the_leaving_atom": 111}, {"atoms": "Ge2–H7", "group": "H", "length_ang": 1.545, "bond_order": 0.97, "charge": -0.07, "angle_from_the_leaving_atom": 109}, {"atoms": "Ge2–H8", "group": "H", "length_ang": 1.545, "bond_order": 0.97, "charge": -0.07, "angle_from_the_leaving_atom": 109}], "highest_filled_eV": -9.633, "lowest_empty_eV": 1.108}, "etchant_with_its_waters": {"molecules": "H₂O₂ + HF + 3 H₂O", "highest_filled_eV": -10.851}}, "mechanism": "oxidation in one step", "lowest_path_found": [{"point": "the reactants' complex", "molecules": "GeSi₂H₈ + H₂O₂ + HF + 3 H₂O", "free_energy_at_25_C_kJ_per_mol": {"ωB97M-V": 30.4, "PBE0-D3(BJ)": 30.3, "r²SCAN-D4": 30.2, "LC-ωPBE-D3(BJ)": 29.8, "ωB97M-V in C-PCM": 34.8}, "energy_without_thermal_terms_by_ωB97M-V_kJ_per_mol": -16.9, "centre": "Ge2", "centre's_charge": 0.05, "centre's_neighbours": [{"atoms": "Ge2–Si3", "group": "SiH₃, which leaves", "length_ang": 2.391, "bond_order": 1.0, "charge": 0.43}, {"atoms": "Ge2–Si1", "group": "SiH₃", "length_ang": 2.391, "bond_order": 1.0, "charge": 0.43, "angle_from_the_leaving_atom": 112}, {"atoms": "Ge2–H13", "group": "H", "length_ang": 1.546, "bond_order": 0.97, "charge": -0.07, "angle_from_the_leaving_atom": 109}, {"atoms": "Ge2–H14", "group": "H", "length_ang": 1.541, "bond_order": 0.97, "charge": -0.07, "angle_from_the_leaving_atom": 110}]}, {"point": "saddle 1", "what": "Between the two ends of its descents, Ge2–O5 forms, Si3–O5 forms, Ge2–Si3 breaks, O4–O5 breaks, H19 moves from O5 to O8, H21 moves from O7 to O4, H22 moves from F6 to O7 and H24 moves from O8 to F6.", "unstable_mode_per_cm": "394i", "that_mode_mostly_changes": ["O4–O5", "Ge2–O5", "Si3–O5"], "free_energy_at_25_C_kJ_per_mol": {"ωB97M-V": 118.4, "PBE0-D3(BJ)": 110.1, "r²SCAN-D4": 86.3, "LC-ωPBE-D3(BJ)": 134.4, "ωB97M-V in C-PCM": 127.5}, "energy_without_thermal_terms_by_ωB97M-V_kJ_per_mol": 69.3, "centre": "Ge2", "centre's_charge": 0.01, "centre's_neighbours": [{"atoms": "Ge2–Si3", "group": "SiH₃(O), which leaves", "length_ang": 2.483, "bond_order": 0.79, "charge": 0.62}, {"atoms": "Ge2–Si1", "group": "SiH₃", "length_ang": 2.39, "bond_order": 1.0, "charge": 0.42, "angle_from_the_leaving_atom": 121}, {"atoms": "Ge2–O5", "group": "O(O)(Si)", "length_ang": 2.676, "bond_order": 0.12, "charge": -0.53, "hydrogen_bonds_accepted": 1, "angle_from_the_leaving_atom": 43}, {"atoms": "Ge2–H13", "group": "H", "length_ang": 1.553, "bond_order": 0.96, "charge": -0.09, "angle_from_the_leaving_atom": 109}, {"atoms": "Ge2–H14", "group": "H", "length_ang": 1.554, "bond_order": 0.95, "charge": -0.09, "angle_from_the_leaving_atom": 104}], "other_changing_bonds": [{"atoms": "Si3–O5", "length_ang": 1.894, "bond_order": 0.37}, {"atoms": "O4–O5", "length_ang": 1.576, "bond_order": 0.83}, {"atoms": "O4–H21", "length_ang": 1.044, "bond_order": 0.61}, {"atoms": "O5–H19", "length_ang": 1.729, "bond_order": 0.11}, {"atoms": "F6–H24", "length_ang": 1.016, "bond_order": 0.55}, {"atoms": "O7–H21", "length_ang": 1.489, "bond_order": 0.21}, {"atoms": "O8–H24", "length_ang": 1.408, "bond_order": 0.26}]}, {"point": "the products' complex", "molecules": "GeSi₂H₈O + HF + 4 H₂O", "free_energy_at_25_C_kJ_per_mol": {"ωB97M-V": -402.9, "PBE0-D3(BJ)": -385.8, "r²SCAN-D4": -394.2, "LC-ωPBE-D3(BJ)": -398.6, "ωB97M-V in C-PCM": -394.8}, "energy_without_thermal_terms_by_ωB97M-V_kJ_per_mol": -456.0, "centre": "Ge2", "centre's_charge": 0.64, "centre's_neighbours": [{"atoms": "Ge2–Si3", "group": "SiH₃(O), which leaves", "length_ang": 3.168, "bond_order": 0, "charge": 1.0}, {"atoms": "Ge2–Si1", "group": "SiH₃", "length_ang": 2.394, "bond_order": 0.97, "charge": 0.44}, {"atoms": "Ge2–O4", "group": "O(Si)", "length_ang": 1.861, "bond_order": 0.66, "charge": -0.95, "hydrogen_bonds_accepted": 2}, {"atoms": "Ge2–H13", "group": "H", "length_ang": 1.541, "bond_order": 0.94, "charge": -0.08}, {"atoms": "Ge2–H14", "group": "H", "length_ang": 1.534, "bond_order": 0.95, "charge": -0.07}]}], "barrier": {"at_25_C_kJ_per_mol": {"ωB97M-V": 118.4, "PBE0-D3(BJ)": 110.1, "r²SCAN-D4": 86.3, "LC-ωPBE-D3(BJ)": 134.4, "ωB97M-V in C-PCM": 127.5}, "range_over_the_methods_kJ_per_mol": 48.1, "that_range_as_percent_of_ωB97M-V's_barrier": 41, "by_ωB97M-V_it_runs": "from the separate reactants to saddle 1", "its_parts_by_ωB97M-V_kJ_per_mol": {"energy_in_a_vacuum": 74.5, "the_continuum": -5.3, "zero_point_energy": -0.3, "thermal_enthalpy": 0.4, "minus_T_times_entropy": 49.1}, "the_same_rise_by_the_structures'_B3LYP-D4_kJ_per_mol": 117.3}, "rates": [{"celsius": 25, "barrier_by_ωB97M-V_kJ_per_mol": 118.4, "log10_of_the_rate_per_second_with_1_mol_per_L_of_etchant_with_its_parts_together": {"ωB97M-V": -8.0, "PBE0-D3(BJ)": -6.5, "r²SCAN-D4": -2.3, "LC-ωPBE-D3(BJ)": -10.8, "ωB97M-V in C-PCM": -9.5}}, {"celsius": 80, "barrier_by_ωB97M-V_kJ_per_mol": 128.0, "log10_of_the_rate_per_second_with_1_mol_per_L_of_etchant_with_its_parts_together": {"ωB97M-V": -6.1, "PBE0-D3(BJ)": -4.8, "r²SCAN-D4": -1.3, "LC-ωPBE-D3(BJ)": -8.4, "ωB97M-V in C-PCM": -7.4}}], "net_reaction": {"about": "That bond's reaction with the neutral reagent, between separate molecules in the continuum with no explicit water, each at 1 mol/L but for water, which is pure. The path's own products may differ from these, as by taking up water. Against eight measured equilibria, ωB97M-V's net reactions are 28 kJ/mol (109%) too favourable for the four in which HF replaces a borate's OH, and 6 (47%) off on average for the rest.", "smiles": "OO + [SiH3][GeH2][SiH3] >> O + [SiH3][O][GeH2][SiH3]", "free_energy_at_25_C_kJ_per_mol": {"ωB97M-V": -418.4, "PBE0-D3(BJ)": -397.1, "r²SCAN-D4": -407.7, "LC-ωPBE-D3(BJ)": -411.7, "CCSD(T)": -424.4, "ωB97M-V in C-PCM": -416.4}, "energy_without_thermal_terms_by_ωB97M-V_kJ_per_mol": -433.1}, "starts_in_the_search": 7666, "series": ["Ge–SiH₃, with H or SiH₃ on the centre, in which what changes is the number of SiH₃ groups on the centre", "Ge(SiH₃)–SiH₃, with H or OH on the centre, in which what changes is the number of OH groups on the centre", "Ge(SiH₃)–SiH₃, with H or F on the centre, in which what changes is the number of F groups on the centre", "MH₂ with two M′H₃ groups, one of which leaves, in which what changes is the elements M and M′", "GeH₂(SiH₃)–SiH₃ with each etchant"], "structures_ang": {"the separate cluster": ["Si -1.481 -1.152 -0.720", "Ge -0.502 0.791 0.270", "Si 1.864 0.550 0.514", "H -1.223 -2.344 0.131", "H -2.951 -0.991 -0.875", "H -0.888 -1.396 -2.061", "H -0.806 2.025 -0.609", "H -1.141 1.042 1.655", "H 2.465 1.764 1.126", "H 2.170 -0.618 1.382", "H 2.494 0.328 -0.813"], "the reactants' complex": ["Si 1.123 2.941 0.703", "Ge -0.609 2.366 -0.841", "Si 0.287 1.494 -2.879", "O -1.097 -1.582 -1.206", "O -1.558 -2.656 -0.364", "F -2.578 -1.202 1.678", "O 1.040 -0.950 0.388", "O 0.824 -3.623 0.789", "O -0.576 -0.026 2.301", "H 2.062 1.805 0.889", "H 1.893 4.099 0.177", "H 0.562 3.315 2.028", "H -1.429 3.637 -1.161", "H -1.575 1.344 -0.210", "H -0.798 1.105 -3.818", "H 1.135 2.521 -3.540", "H 1.127 0.298 -2.607", "H -0.279 -1.275 -0.737", "H -2.025 -2.180 0.366", "H -0.251 -0.303 3.172", "H 1.239 -1.901 0.570", "H 1.869 -0.524 0.123", "H -0.051 -3.460 0.371", "H 1.280 -4.232 0.190", "H -1.728 -0.694 1.976", "H 0.113 -0.320 1.643"], "saddle 1": ["Si 0.462 0.473 2.873", "Ge 2.229 -0.171 1.397", "Si 2.275 0.575 -0.971", "O -0.571 1.207 -1.488", "O 0.457 0.629 -0.441", "F -2.996 -1.158 0.556", "O -2.593 1.499 0.009", "O -0.799 -1.769 -0.260", "O -1.124 -0.852 -2.901", "H 0.193 1.929 2.733", "H 0.782 0.214 4.305", "H -0.792 -0.257 2.553", "H 2.372 -1.717 1.435", "H 3.560 0.381 1.980", "H 1.946 -0.282 -2.149", "H 2.296 2.034 -1.284", "H 3.794 0.337 -0.999", "H -0.785 0.403 -2.104", "H -0.254 -0.934 -0.244", "H -2.353 1.970 0.824", "H -1.407 1.355 -0.880", "H -2.834 0.590 0.295", "H -0.323 -2.421 0.278", "H -2.076 -1.453 0.243", "H -1.024 -1.532 -2.205", "H -0.433 -1.050 -3.554"], "the products' complex": ["Si -0.793 -1.337 2.761", "Ge -1.440 -1.300 0.457", "Si -2.484 1.640 -0.093", "O -1.301 0.475 -0.082", "O 2.031 -1.503 -2.042", "F 1.795 2.620 -1.432", "O 0.231 0.522 -2.523", "O 1.229 1.451 0.586", "O 2.723 -0.771 0.495", "H 0.664 -1.084 2.876", "H -1.545 -0.280 3.482", "H -1.117 -2.666 3.336", "H -2.916 -1.660 0.199", "H -0.507 -2.033 -0.517", "H -1.827 2.923 -0.432", "H -3.518 1.313 -1.105", "H -3.128 1.733 1.242", "H 2.486 -1.119 -0.404", "H 1.572 2.135 -0.542", "H 0.779 1.312 -2.345", "H 0.318 1.121 0.409", "H 1.361 -0.806 -2.260", "H 1.538 -2.337 -2.063", "H 1.793 0.626 0.608", "H 2.398 -1.436 1.121", "H -0.341 0.459 -1.731"]}, "run_times": ["search by a learned potential (OrbMol-v2) plus a model of solvation (26 atoms): 889 s on 32 vCPUs (AMD EPYC).", "convergence of saddles, with the descents to their ends, by B3LYP-D4 in C-PCM water, in PySCF, 3 runs (26 atoms): 1,264 to 1,594 s each on 8 vCPUs (Intel Xeon).", "relaxation of the lowest candidates by B3LYP-D4 in C-PCM water, in PySCF, 2 runs (26 atoms): 397 to 593 s each on 8 vCPUs (AMD EPYC, Intel Xeon).", "vibrations by B3LYP-D4 in C-PCM water, in PySCF, 3 runs (26 atoms): 752 to 782 s each on 16 vCPUs (AMD EPYC, Intel Xeon).", "def2-TZVPD single points in PySCF, in four functionals in SMD water, and in ωB97M-V also in C-PCM and a vacuum, 9 runs (3 to 26 atoms): 18 to 1,283 s each on 4 vCPUs (AMD EPYC, Intel Xeon).", "search by a learned potential (OrbMol-v2) plus a model of solvation, 3 runs (11 to 15 atoms): 19 to 381 s each on 16 vCPUs (AMD EPYC).", "relaxation of the lowest candidates by B3LYP-D4 in C-PCM water, in PySCF, 5 runs (3 to 15 atoms): 17 to 159 s each on 4 vCPUs (AMD EPYC).", "vibrations by B3LYP-D4 in C-PCM water, in PySCF, 5 runs (3 to 15 atoms): 7 to 336 s each on 4 vCPUs (AMD EPYC).", "search by a learned potential (OrbMol-v2) plus a model of solvation, 2 runs (3 to 4 atoms): 10 to 60 s each on 4 vCPUs (AMD EPYC)."]}